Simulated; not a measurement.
{"fragment": "Al(iPr-amd)Cl", "formula": "AlC8H17N2Cl", "abbreviations": {"iPr-amd": "N,N'-diisopropylacetamidinate, C8H17N2"}, "face": "θ-CuAl₂(101)", "about": "Part of a network of reactions for the thermal atomic layer deposition of CuAl2 on itself. The slab was cut from the crystal at rev-vdW-DF2's lattice (a = 6.044, c = 4.870 Å), and is 6.3 Å thick, with its lowest 42% of atoms held and Al and Cu outermost. In rev-vdW-DF2 its surface energy is 20% above that of the lowest face that was tried, (001), at chemical potentials midway between those of the film's equilibria with its two neighbouring solids. In rev-vdW-DF2's tests of this slab with Cl, CO and an adatom, a finer k-mesh than the energies' moved an energy of adsorption by up to 0.03 eV (2.5%), a wider cell (where the site was the same) by 0.01 eV (1.1%), and more held layers by 0.11 eV (10.4%), where the percentages are of those energies' mean size. By rev-vdW-DF2's static energies this ending would take up more Al even at the film's Al-poor limit, so a lone fragment here binds to a face that would probably be partly covered. The film is taken to be this form of the crystal, though it may grow in another, or be amorphous.", "method": "Plane-wave PAW DFT. rev-vdW-DF2 made the structures and vibrations, from starts that learned potentials proposed, and r²SCAN+rVV10, optB88-vdW and RPBE are single points on those structures. optB88-vdW is close kin to rev-vdW-DF2, so their agreement shows little, and RPBE has no dispersion, so it binds large fragments too weakly. A star marks what is adsorbed. Each fragment is alone in its cell on a clean face, where a film that grows is crowded and rough. Energies are electronic, with no zero-point energy unless they say so. The slab is Al64Cu32, with its lowest 40 atoms held, in a cell of 1.88 nm² by 25 Å, with a dipole correction. Its k-mesh is 2×2 shifted for structures and 2×2 shifted for energies, which are extrapolated from a Gaussian smearing of 0.2 eV. Each energy had a search for lower electronic states. rev-vdW-DF2's also tested for a magnet, and the other methods have spin only where it found one. Free molecules and solids were relaxed in rev-vdW-DF2 too, in cells and meshes of their own, and each method has one cutoff for them and the slab. Atoms count as bonded within 1.22 times the sum of their covalent radii plus 0.1 Å, and hollows of different stacking aren't told apart. Wavenumbers are with the slab held still, so by the reduced mass the stretch of a bond to one of its atoms is too low, by up to about half where that atom is much the lighter.", "search": "The learned potential PET-MAD relaxed 112 starts, which were made by docking it at random sites. It then tried 96 changes to the lowest. Another learned potential relaxed 144 more starts. DFT relaxed 4 of the proposed structures.", "known_errors": ["Against 9 binding energies of H, O and small molecules on Ru, Rh and Ir, derived from measurements, the mean absolute error was 0.33 eV (29% of the mean size) in rev-vdW-DF2, 0.49 (43%) in r²SCAN+rVV10, 0.33 (29%) in optB88-vdW and 0.29 (25%) in RPBE. In rev-vdW-DF2, all of them were too strong. RPBE's error is mostly that of NH₃ and two alkanes, which it binds too weakly or not at all. In rev-vdW-DF2, 7 differences between them of over 0.2 eV (0.61 on average) were 25% off, and 100% had the right sign. So rev-vdW-DF2 missed our pass mark (0.2 eV and 25%, with differences under 50% off and 85% right in sign). Trends between faces are barely tested. No measured case had a halogen, a precursor or a large ligand, or was on Mo or a compound.", "In all 26 whole reactions that were checked against tabulated enthalpies (of metal halides, carbonyls and RuO₄), all four methods put the way from the gaseous precursor to the film too far uphill, by a mean 1.6 to 1.9 eV a molecule (47% to 57% of the mean size). Their spread doesn't show this error, and how it's shared among the steps is unknown.", "A random 75 early fragments were searched again, about three times as hard and from another seed. In rev-vdW-DF2 that found a state over 0.1 eV lower (3% of a mean formation energy) in 6 of them, by at most 0.8 eV. The larger ones among them had had about 50 to 65 starts on PET-MAD, where later ones have 112."], "first_starts_that_became_something_else_on_PET-MAD": {"Al(iPr-amd)* + Cl*": 2}, "formation_energy_eV": {"reaction": "Al(solid) + 8 CH4(g) + 2 NH3(g) + HCl(g) → Al(iPr-amd)Cl* + 11 H2(g)", "rev-vdW-DF2": 3.18, "r²SCAN+rVV10": 3.73, "optB88-vdW": 2.78, "RPBE": 6.58, "range": "3.80 eV, 93% of their mean size (0.95 eV without RPBE)", "signs": "agree"}, "in_rev-vdW-DF2": {"bonded": "Al to 1 Al and 1 Cu; N to 1 Al", "bonds_to_the_slab_Å": {"Al1–Cu(s)": [2.34], "Al1–Al(s)": [2.93], "N7–Al(s)": [2.1]}, "own_bonds_Å": {"Al1–C6": 2.44, "C2–C6": 1.49, "Al1–N7": 2.06, "C6–N7": 1.41, "N7–C8": 1.51, "C8–C10": 1.53, "C8–C14": 1.52, "Al1–N18": 1.96, "C6–N18": 1.31, "N18–C19": 1.47, "C19–C21": 1.53, "C19–C25": 1.52, "Al1–Cl29": 2.14}, "bader_charge_e": 0.29, "bader_charges_e": {"Al1": 2.11, "C2": -0.01, "C6": 0.93, "N7": -1.44, "C8": 0.3, "C10": 0.01, "C14": 0.0, "N18": -1.34, "C19": 0.34, "C21": 0.03, "C25": 0.01, "Cl29": -0.83}, "work_function_eV": {"clean": 4.58, "with_it": 3.86}, "d_band_centre_of_the_bonded_atoms_when_clean_eV": -3.3, "largest_move_of_a_slab_atom_Å": 0.09, "wavenumbers_cm-1": "32 42 48 68 76 82 87 97 111 119 122 139 175 205 217 221 229 233 264 272 277 316 354 382 399 439 460 488 505 563 592 632 795 832 866 900 907 910 934 935 978 994 1040 1099 1109 1121 1142 1153 1158 1245 1291 1308 1315 1326 1339 1347 1351 1370 1372 1393 1416 1422 1427 1429 1430 1444 1448 1449 1455 1551 2814 2879 2906 2920 2926 2947 2949 2988 2992 3007 3013 3015 3016 3020 3020 3027 3061", "poses_and_their_eV_above_it_on_the_structures_mesh": [["Al to 1 Al and 1 Cu; N to 1 Al", 0.0], ["Al to 1 Al and 1 Cu; N to 1 Al", 0.13], ["Al to 1 Al and 1 Cu; N to 1 Al", 0.17]], "structure_Å": "Al1 0.00 0.00 1.97; C2 2.96 -2.41 2.85; H3 2.65 -3.45 2.99; H4 3.57 -2.37 1.92; H5 3.60 -2.09 3.67; C6 1.78 -1.52 2.65; N7 0.56 -1.98 2.12; C8 -0.05 -3.12 2.88; H9 0.50 -4.05 2.61; C10 0.03 -2.89 4.39; H11 -0.45 -3.73 4.91; H12 1.07 -2.83 4.75; H13 -0.50 -1.97 4.67; C14 -1.51 -3.29 2.46; H15 -2.10 -2.39 2.71; H16 -1.59 -3.48 1.38; H17 -1.95 -4.15 2.98; N18 1.75 -0.22 2.82; C19 2.86 0.59 3.35; H20 3.81 0.22 2.92; C21 2.89 0.46 4.88; H22 3.71 1.06 5.28; H23 3.03 -0.58 5.20; H24 1.94 0.83 5.30; C25 2.66 2.04 2.93; H26 2.67 2.15 1.84; H27 1.71 2.43 3.32; H28 3.47 2.67 3.33; Cl29 -1.49 0.56 3.40; Cu(s) 0.07 0.28 -0.35; Al(s) 0.51 -2.13 0.02"}, "run_times": ["a search for a fragment's poses with the learned potential PET-MAD (125 atoms): 1,126 s on 16 vCPUs (AMD EPYC).", "relaxations with a learned potential, and not DFT (125 atoms): 22 s on one shared H100.", "rev-vdW-DF2 relaxation of a slab, 5 runs (96 to 125 atoms): 142 to 669 s each on 16 vCPUs (AMD EPYC, Intel Xeon).", "rev-vdW-DF2 single point on a slab, with a search for lower electronic states, 3 runs (96 to 125 atoms): 40 to 200 s each on 16 vCPUs (AMD EPYC, Intel Xeon).", "r²SCAN+rVV10 single point on a slab, with a search for lower electronic states, 2 runs (96 to 125 atoms): 136 to 197 s each on 16 vCPUs (AMD EPYC, Intel Xeon).", "optB88-vdW single point on a slab, with a search for lower electronic states, 2 runs (96 to 125 atoms): 31 to 46 s each on 16 vCPUs (AMD EPYC).", "RPBE single point on a slab, with a search for lower electronic states, 2 runs (96 to 125 atoms): 27 to 41 s each on 16 vCPUs (AMD EPYC).", "rev-vdW-DF2 force constants of an adsorbate by finite differences in the DFT code, 5 runs (125 atoms): 768 to 2,484 s each on 16 vCPUs (AMD EPYC, Intel Xeon)."]}